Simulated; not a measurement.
{"property": "adsorption energy", "adsorbate": "AlCl3", "adsorbate_name": "aluminium trichloride", "adsorbate_formula": "AlCl3", "surface": "a free monolayer of WS₂", "series": ["Adsorption of the methylaluminium chlorides on a free monolayer of WS₂, changing the number of Cl", "Adsorption of compounds of Al on a free monolayer of WS₂, changing the ligands", "Adsorption of AlCl3 on layered materials, changing the material"], "definition": "The energy of the slab with one adsorbate, less those of the relaxed clean slab and the free adsorbate, so that a negative one means binding. It has no zero-point, thermal or spin–orbit term.", "method": "Plane-wave PAW DFT, with a dipole correction and Gaussian smearing of 0.01 eV, extrapolated to none. r²SCAN+rVV10 relaxed the slabs at a cutoff of 570 eV with a shifted 2×2 mesh. rev-vdW-DF2, RPBE-D3, HSE06-D3 and ωB97M-V are self-consistent single points on those structures, at 510 eV (570 for ωB97M-V). D3 is the dftd3 library's, with zero damping for RPBE and Becke–Johnson damping for HSE06. The free adsorbate is in a box, at Γ. The DFT code's cutoffs are the middle of a smooth edge, and its single points have its search for lower electronic states. The slab's runs have no spin, and that with the adsorbate was tested for a magnetic state.", "slab": "The sheet has the bulk crystal's lattice, and one atom is held so that it can't drift. Its cell has 32 S and 16 W, and one adsorbate on one side, which is 0.72 per nm².", "search": "The learned potential PET-MAD with D3 and another learned potential proposed poses from 208 starts and 48 further moves. DFT took a few steps in 8 trials, and went on to relax 3. The search was for the whole molecule, and didn't look for its reactions, whose products may lie much lower. Starts were put in contact, so a barrier may lie between the gas and a structure here.", "known_errors": "Against 9 measured energies of hydrocarbons, N₂ and CO on graphite or graphene, r²SCAN+rVV10 passed our check. It missed them by 0.01 eV on average (3% of their mean), and changes between like cases by 0.02 eV (7%). The other methods' errors in the energies were 6% in rev-vdW-DF2 and 6% in RPBE-D3. None of those adsorbates had Al or Cl, so this case counts as unchecked. In 76 adsorptions of molecules on silicon and, less often, its oxide and nitride, mostly weak ones, the mean differences from our values corrected to CCSD(T) were 8% (0.05 eV) for r²SCAN+rVV10, 10% for rev-vdW-DF2, 12% for ωB97M-V, 15% for RPBE-D3 and 17% for HSE06-D3. In 70 random cases, two searches that were at least as thorough as this one differed by over 0.05 eV in five (by up to 1.2 eV, or about 50%), and in a sixth only one of them found a minimum with the molecule whole. So a lower structure is missed in a few per cent or more. In 25 cases, 1.3 to 2 times the area moved the energy by 0.02 eV on average (1%), and 0.19 at most. In 27 cases on nine crystalline faces, a slab half as thick again moved it by 0.01 eV on average (1%) and 0.08 at most, but on rutile TiO₂(110) the thickness moved it by up to 0.3 eV (12%).", "notes": ["The energies count from a single molecule, but its vapour can be largely dimers or larger clusters, from which it would bind less strongly."], "adsorption_energy_eV": {"r²SCAN+rVV10": -0.72, "rev-vdW-DF2": -0.68, "RPBE-D3": -0.8, "HSE06-D3": -1.09, "ωB97M-V": -0.78}, "agreement": "The 5 functionals agree on the sign. They span 0.41 eV, or 57% of r²SCAN+rVV10's value.", "the_same_from_half_of_Al2Cl6_eV": {"r²SCAN+rVV10": 0.0, "rev-vdW-DF2": -0.05, "RPBE-D3": -0.23, "HSE06-D3": -0.37, "ωB97M-V": -0.09}, "log10_of_the_desorption_rate_per_s": {"about": "Only an estimate, which takes the binding energy for the barrier. Its prefactor of 1e16 per second is assumed, and could be off by two or three powers of ten. Each 0.1 eV of error in the energy is about another, and r²SCAN+rVV10 mostly binds too strongly, so the true rate is probably higher, and may lie outside the range. A reaction may come first.", "150 °C": {"r²SCAN+rVV10": 7, "range_over_the_functionals": [3, 8]}, "300 °C": {"r²SCAN+rVV10": 10, "range_over_the_functionals": [6, 10]}}, "in_r²SCAN+rVV10": {"geometry": {"about": "A bond here is a distance within 0.4 Å of the sum of two covalent radii, or 0.3 Å with H.", "binding": "Its Al is bonded to 1 S of the surface.", "bonds_to_the_surface": {"adsorbate Al (which had bonds to 3 Cl) to surface S (which had bonds to 3 W)": {"ang": [2.58], "bond_index_ICOBI": [0.39]}}, "height_of_its_lowest_Al_over_the_outermost_S_ang": 2.6, "its_most_changed_bonds_free_and_adsorbed_ang": {"Al–Cl": [[2.066, 2.094], [2.066, 2.094], [2.066, 2.094]]}, "angles_free_and_adsorbed_deg": {"at its bonded Al": [[120.0, 120.0, 120.0], [116.3, 116.3, 116.3]]}, "largest_move_in_the_slab_but_for_H_ang": {"S": 0.04}, "shortest_distance_to_its_periodic_images_ang": 9.12}, "parts_of_the_energy_eV": {"straining_the_slab": 0.02, "straining_the_adsorbate": 0.28, "joining_the_two_in_those_shapes": -1.02}, "rVV10's_term_within_the_whole_eV": -0.36, "bader_charges_e": {"net_on_the_adsorbate's_atoms": 0.01, "at_its_closest_bonds_before_and_after": {"adsorbate Al (which had bonds to 3 Cl)": [2.44, 2.45], "surface S (which had bonds to 3 W)": [-0.73, -0.94]}}, "dipole_of_the_free_adsorbate_debye": 0.0, "shift_of_the_vacuum_level_on_adsorption_eV": 0.69, "vibrations": {"about": "Harmonic and unscaled. The slab is fixed but for atoms bonded to the adsorbate (unless 6.5 or more times as heavy as their partner), so some modes are partly the slab's. The zero-point change is with all of it fixed. The adsorbed list has only modes with over 12% of their kinetic energy on the adsorbate. Modes against the surface are rough, and those under 100 cm⁻¹ aren't listed.", "free_per_cm": [626, 624, 385, 200, 146, 145], "adsorbed_per_cm": [573, 573, 386, 377, 199, 148, 148], "change_of_zero_point_energy_on_adsorption_eV": 0.02}, "other_relaxed_structures": [{"binding": "No atom of it is within bonding distance of the surface, and it has no ordinary hydrogen bond.", "energy_from_the_same_zero_eV": -0.46}], "structure": {"about": "In Å, from the slab's nearest atom, with z along the outward normal.", "cell_ang": [[12.682, 0.0, 0.0], [-6.341, 10.983, 0.0], [0.0, 0.0, 24.0]], "adsorbate": ["Al 0.00 0.00 2.57", "Cl -1.79 1.02 2.98", "Cl 0.01 -2.05 2.98", "Cl 1.77 1.04 2.98"], "nearest_atoms_of_the_slab": ["S 0.00 0.00 0.00", "S -3.19 -0.01 -0.03", "S 1.59 2.77 -0.03", "S 1.60 -2.76 -0.03", "S -1.59 2.77 -0.02", "S -1.60 -2.76 -0.02", "S 3.19 -0.01 -0.02", "W -1.60 0.92 -1.57", "W 1.60 0.92 -1.57", "W 0.00 -1.85 -1.57"]}}, "orbital_levels_from_the_vacuum_eV": {"about": "A thin slab's edges differ from a thick crystal's, and may be those of either face. An empty level within 1.2 eV of the vacuum is left out.", "r²SCAN+rVV10": {"clean_slab_over_the_whole_zone": {"highest_filled": -5.95, "lowest_empty": -3.98}, "free_adsorbate": {"highest_filled": -8.32, "lowest_empty": -1.8}, "clean_slab_on_the_mesh": {"highest_filled": -6.01, "lowest_empty": -3.9}, "with_the_adsorbate_on_the_mesh": {"highest_filled": -6.66, "lowest_empty": -4.59, "shares_of_those_on_the_adsorbate": [0.02, 0.0]}}, "HSE06": {"clean_slab_over_the_whole_zone": {"highest_filled": -6.12, "lowest_empty": -3.79}, "free_adsorbate": {"highest_filled": -9.01, "lowest_empty": -1.85}, "clean_slab_on_the_mesh": {"highest_filled": -6.19, "lowest_empty": -3.69}, "with_the_adsorbate_on_the_mesh": {"highest_filled": -6.91, "lowest_empty": -4.42, "shares_of_those_on_the_adsorbate": [0.0, 0.0]}}}, "runs_below": "They are those on the slab with its adsorbate, and any that ran out of memory. The references' had like inputs, and are left out with their warnings. The first steps were stopped after six on purpose, which the DFT code can call a failure.", "run_times": ["relaxations with a learned potential, and not DFT (52 atoms): 15 s on one shared H100.", "search for poses with the learned potential PET-MAD-S 1.6.0 and D3 (52 atoms): 339 s on 16 vCPUs (Intel Xeon).", "r²SCAN+rVV10 first steps from several poses in the DFT code, 2 runs (52 atoms): 367 to 445 s each on 8 vCPUs (AMD EPYC).", "r²SCAN+rVV10 forces at displaced structures, for vibrations, in the DFT code (52 atoms): 962 s on 8 vCPUs (AMD EPYC).", "r²SCAN+rVV10 single point, 3 runs (52 atoms): 203 to 281 s each on 8 vCPUs (AMD EPYC).", "rev-vdW-DF2 and RPBE single points (52 atoms): 71 s on 8 vCPUs (AMD EPYC).", "HSE06 single point (52 atoms): 15 s on one H200.", "ωB97M-V single point (52 atoms): 32 s on one H200."]}